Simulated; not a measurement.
{"formula": "B2O3", "space_group": "P2_12_12_1", "property": "band gap", "method": {"name": "HSE06, without phonons or spin–orbit coupling, but for the values that name the coupling", "program": "dft"}, "notes": ["Coordinates of k are in the reciprocal axes of the conventional cell."], "caution": "The crystal's structure or ground state is in some doubt; see the notes after the results.", "structure": {"cell": {"a": 4.194, "b": 4.319, "c": 7.913}, "sites": [["B", "4a", 0.0544, 0.0825, 0.0003], ["B", "4a", 0.0903, 0.5746, 0.8312], ["O", "4a", -0.0014, 0.9115, 0.8319], ["O", "4a", 0.0856, 0.4447, 0.3634], ["O", "4a", 0.0891, 0.8931, 0.5336]], "relaxed_in": "r²SCAN", "starting_structure": "a calculated one from the Open Quantum Materials Database"}, "values": {"band_gap_eV": 10.1, "gap_type": "indirect", "valence_top_at": "zone-boundary point k = (0.5, 0, 0.5)", "conduction_bottom_at": "Γ", "least_direct_gap_eV": 10.17, "least_direct_gap_at": "Γ", "band_gap_with_spin_orbit_eV": 10.1}, "measured": ["Measured on B2O3 (phase not stated): band gap 9.0 eV.", "Measured on B2O3 (amorphous): optical gap 7.2 eV (UV absorption edge).", "Measured on B2O3 (amorphous): optical gap 7.2 eV."], "ground_state": {"method": "r²SCAN", "program": "dft", "energy_above_hull_meV_per_atom": 65, "band_gap_eV": 8.94, "magnetic_order": "none"}, "notes_on_the_results": {"notes": ["Spin–orbit coupling doesn't change the gap in r²SCAN on this structure, and so is taken not to change HSE06's.", "The remaining notes are on the crystal's structure and ground state.", "The crystal lies 65 meV per atom above another structure of this formula, a measured one (COD 1510796) in space group P3_121."], "on_the_method": {"known_error": "In our tests on 19 crystals other than halides to which it gave over 6 eV, HSE06 missed the measured gap, mostly an edge of absorption, by 0.65 eV on average, and was usually too narrow."}}, "run_times": {"this_property": ["HSE06 single point with band energies (20 atoms, 54 k-points, bands at 6 k-points): 13 s on 16 vCPUs (AMD EPYC).", "r²SCAN+SOC single point with band energies (20 atoms, 64 k-points, with a search for the band edges over many further k-points): 27 s on 16 vCPUs (AMD EPYC).", "Together these used 11 vCPU-minutes.", "Of these, the runs added for a study of the band edges with spin–orbit coupling (methods run: r²SCAN+SOC) used 7.2 vCPU-minutes.", "A calculation may also rest on runs that weren't added for it."]}}